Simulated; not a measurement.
{"formula": "CrVS3", "space_group": "R-3", "property": "effective masses", "method": {"name": "r²SCAN without spin–orbit coupling or phonons, as the bare bands' conductivity masses, averaged over each edge's carriers at 300 K", "program": "The DFT code and BoltzTraP2 26.3.1"}, "notes": ["A carrier's mass is the harmonic mean over directions.", "The distance to the next band is the least at one k-point, among the states within 0.1 eV of the edge.", "The masses are averaged over magnetic domains.", "The moments are held in their order, which a real crystal may have lost at 300 K. Another order, even of nearly the same energy, can halve or double a heavy mass.", "The remaining notes are on the crystal's structure and ground state.", "r²SCAN can choose the wrong magnetic order, or give one to a crystal that really has none."], "caution": "Some of these results are doubtful; see the notes after them.", "structure": {"cell": {"a": 5.99, "c": 16.458}, "sites": [["Cr", "6c", 0, 0, 0.1583], ["V", "6c", 0, 0, 0.3402], ["S", "18f", -0.0153, 0.3344, 0.5822]], "relaxed_in": "r²SCAN", "starting_structure": "a calculated one from the Alexandria database"}, "values": {"electron_mass_mₑ": 3.9, "electron_masses_by_direction_mₑ": {"in the ab plane": 5.1, "along c": 2.7}, "electron_density_of_states_mass_mₑ": 4.0, "effective_density_of_conduction_states_at_300_K_per_cm3": 2e+20, "distance_to_the_next_conduction_band_of_its_spin_eV": 0.15, "hole_mass_mₑ": 2.0, "hole_masses_by_direction_mₑ": {"in the ab plane": 2.7, "along c": 1.3}, "hole_density_of_states_mass_mₑ": 5.1, "effective_density_of_valence_states_at_300_K_per_cm3": 2.9e+20, "distance_to_the_next_valence_band_of_its_spin_eV": 0.04}, "ground_state": {"method": "r²SCAN", "program": "dft", "energy_above_hull_meV_per_atom": 31, "magnetic_order": "antiferromagnetic"}, "notes_on_the_results": {"notes": ["HSE06 puts a band edge in another valley, so the masses may differ from these.", "The gap of these bands, 0.52 eV, is well under HSE06's, 1.52, but HSE06 can overstate the gaps of such compounds, so either may be the nearer.", "The real crystal may be a metal, without these band edges.", "The magnetic cell is twice as large as the crystal's primitive cell. That folds the bands, so the next band can be the same one, brought from another wavevector.", "The remaining notes are on the crystal's structure and ground state.", "Another structure of this formula, one from Alexandria in space group P2_1/m, lies 20 meV per atom below the crystal.", "In its magnetic order, a distortion strains the crystal by up to 1.6% and shifts atoms by up to 0.08 Å, which is averaged out in the structure that is given.", "Without a U, the gap in r²SCAN of a compound with moments on an open d shell can be several times too narrow."], "on_the_method": {"known_error": "We have no test on magnets or on bands as narrow as its electrons', whose masses depend strongly on the functional, and whose real carriers often hop as small polarons."}}, "run_times": {"this_property": ["r²SCAN single point with band energies, 6 runs (20 atoms, 108 k-points, spin-polarised): from 11 s (bands at 1 k-point) to 66 s (bands at 320 k-points) on 16 vCPUs (AMD EPYC), summing to 4.5 min.", "BoltzTraP2, band interpolation and Boltzmann transport (20 atoms, 16 bands, 613 irreducible k-points): 13 s on 4 vCPUs (AMD EPYC).", "Together these used 72 vCPU-minutes."]}}